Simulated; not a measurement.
{"formula": "Ba3SnAs4", "space_group": "Pnma", "property": "Mössbauer parameters", "of": {"nucleus": "119Sn"}, "method": {"name": "r²SCAN+rVV10", "program": "dft", "known_error": "In our tests its isomer shifts missed 27 measured ones by 0.12 mm/s on average, and its splittings were typically a quarter off, and too large for tin(II)."}, "notes": ["The parameters are for atoms at rest. Velocities are for the γ ray of 23.87 keV. The splitting has the sign of eQVzz, for the excited level's tabulated quadrupole moment Q of −132 mb (Stone, IAEA, INDC(NDS)-0833, 2021).", "The isomer shift is against CaSnO₃ or SnO₂, from the density at the nucleus by a straight line that is fitted to the measured shifts of 27 sites. How well it ranks similar crystals hasn't been tested.", "Spin–orbit coupling is left out, which can move the gradients at and beside Sn. In our tests it moved some heavy elements' by next to nothing, and Bi's in Bi₂Se₃ by over half."], "caution": "The crystal's structure or ground state is in some doubt; see the notes after the results.", "values": {"sites": {"Sn": {"isomer_shift_mm_per_s": 1.81, "quadrupole_splitting_mm_per_s": -0.62, "Vzz_1e21_V_per_m2": 6.85, "asymmetry": 0.8, "Vzz_axis": "along b"}}}, "structure": {"cell": {"a": 8.836, "b": 11.198, "c": 10.265}, "sites": [["Ba", "4c", 0.1584, 0.25, 0.0955], ["Ba", "8d", 0.0454, 0.5517, 0.3137], ["Sn", "4c", 0.2704, 0.25, 0.548], ["As", "4c", 0.0277, 0.25, 0.4066], ["As", "4c", 0.1928, 0.25, 0.7883], ["As", "8d", 0.1271, 0.5361, 0.9664]], "relaxed_in": "r²SCAN+rVV10", "starting_structure": "a calculated one from the Alexandria database"}, "ground_state": {"method": "r²SCAN+rVV10", "program": "dft", "energy_above_hull_meV_per_atom": 28, "magnetic_order": "none"}, "notes_on_the_results": {"notes": ["By Löwdin's projections, Sn's valence shell holds 1.26 s and 2.30 p electrons, of which the p orbital along the axis of Vzz holds 0.75 electrons, and the two across it 0.78 each on average. These counts move charge from anions to cations, so they compare only between sites with like neighbours, and to about 0.03 electron. In our tests an imbalance of under 0.2 electron followed the gradient poorly. In a few test crystals an s electron was worth about +3.6 mm/s of shift, and a p electron −0.4.", "The remaining notes are on the crystal's structure and ground state.", "At its size, the gap in r²SCAN+rVV10 is typically 20 to 40% too narrow, by our tests, and can be under half the real one."]}, "run_times": {"this_property": ["r²SCAN+rVV10 single point with electric field gradients (32 atoms, 54 k-points): 25 s on 16 vCPUs (AMD EPYC).", "r²SCAN+rVV10 single point (32 atoms, 54 k-points): 77 s on 16 vCPUs (Intel Xeon).", "Together these used 27 vCPU-minutes."]}}